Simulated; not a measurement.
{"formula": "Fe2GeO4", "space_group": "I4_1/a", "property": "effective masses", "method": {"name": "r²SCAN+U without spin–orbit coupling or phonons, as the bare bands' conductivity masses, averaged over each edge's carriers at 300 K", "program": "The DFT code and BoltzTraP2 26.3.1"}, "notes": ["A carrier's mass is the harmonic mean over directions.", "The distance to the next band is the least at one k-point, among the states within 0.1 eV of the edge.", "The masses are averaged over magnetic domains.", "The moments are held in their order, which a real crystal may have lost at 300 K. Another order, even of nearly the same energy, can halve or double a heavy mass.", "Values are capped at 50 mₑ. A heavier mass is only rough, and the interpolation's noise can make it far too light.", "These masses can depend strongly on the U, and with the same U two codes differed by a quarter in one of our tests. Real carriers in such a crystal may hop as small polarons, which are left out.", "The remaining notes are on the crystal's structure and ground state.", "In our tests on oxides, the gap in r²SCAN with a U missed measured ones by 0.5 eV on average, and was about as often too wide as too narrow.", "r²SCAN+U can choose the wrong magnetic order, or give one to a crystal that really has none.", "With a U, an order of the d orbitals can distort a crystal far more than it really does."], "caution": "Some of these results are doubtful; see the notes after them.", "structure": {"origin_choice": 2, "cell": {"a": 5.952, "c": 8.469}, "sites": [["Fe", "8c", 0, 0, 0], ["Ge", "4b", 0, 0.25, 0.625], ["O", "16f", 0.0054, 0.0062, 0.7462]], "relaxed_in": "r²SCAN+U (U = 2.5 eV on Fe)", "starting_structure": "a measured one from the Crystallography Open Database"}, "values": {"electron_mass_mₑ": 0.38, "electron_masses_by_direction_mₑ": {"in the ab plane": 0.38, "along c": 0.38}, "electron_density_of_states_mass_mₑ": 0.37, "effective_density_of_conduction_states_at_300_K_per_cm3": 5.7e+18, "distance_to_the_next_conduction_band_of_its_spin_eV": 0.89, "hole_mass_mₑ": 45, "hole_masses_by_direction_mₑ": {"in the ab plane": "over 50", "along c": 36}, "hole_density_of_states_mass_mₑ": 20, "effective_density_of_valence_states_at_300_K_per_cm3": 2.2e+21, "distance_to_the_next_valence_band_of_its_spin_eV": 0.06}, "ground_state": {"method": "r²SCAN+U", "program": "dft", "energy_above_hull_meV_per_atom": 0, "magnetic_order": "antiferromagnetic"}, "notes_on_the_results": {"notes": ["Holes: 50 mₑ in the ab plane and 36.2 along c, with a harmonic mean of 44.6. Their density-of-states mass, with all bands and valleys, is 19.7 mₑ. At the edge's own wavevector, the next band of its spin lies 0.26 eV lower. Among the states within 0.1 eV of the edge, that vertical distance falls to about 0.06 eV.", "The magnetic cell is twice as large as the crystal's primitive cell. That folds the bands, so the next band can be the same one, brought from another wavevector.", "The remaining notes are on the crystal's structure and ground state.", "The crystal's structure is within 0.1 Å of space group Fd-3m.", "The crystal's relaxation began in space group Fd-3m with 14 atoms in the primitive cell, and didn't keep that symmetry.", "Learned potentials relaxed some other structures of this formula and put them higher, and DFT didn't calculate them, so one may still be lower.", "The lowest calculated mixture of competing phases rests on the fitted energy of Fe, with which that metal's compounds are usually off by 0.1 eV for each of its atoms, and seldom by over 0.3. Alloys and other metal-rich compounds of Fe are left out in r²SCAN+U, and one of them might lower the mixture."], "on_the_method": {"known_error": "We have no test on magnets or on bands as narrow as its holes', whose masses depend strongly on the functional and the U, and whose real carriers often hop as small polarons."}}, "run_times": {"this_property": ["r²SCAN+U single point with band energies, 6 runs (28 atoms, 216 k-points, spin-polarised): from 3.4 min (bands at 56 k-points) to 5.1 min (bands at 320 k-points) on 16 vCPUs (AMD EPYC), summing to 26 min.", "BoltzTraP2, band interpolation and Boltzmann transport (28 atoms, 8 bands, 361 irreducible k-points): 16 s on 4 vCPUs (Intel Xeon).", "Together these used 6.8 vCPU-hours."]}}